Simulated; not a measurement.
{"formula": "Rb4HCl3", "space_group": "Cmmm", "property": "Bader charges", "method": {"name": "r²SCAN+rVV10, with Bader's analysis of the density", "program": "our DFT code", "known_error": "In our tests on over 100 crystals, our DFT code's and VASP's mean charges of an element differed by 0.01 e in the median, and by about 0.3 e at most, in perchlorates, where our DFT code's match a calculation with all the electrons."}, "notes": ["A Bader charge is not an oxidation state: in a salt it's usually smaller, and in an alloy it also counts how the atoms share the space.", "Our own script averages the atoms' charges, and gives any maximum of the density on a bond between two like atoms of a non-metal or metalloid to those atoms.", "The remaining notes are on the crystal's structure and ground state.", "The gap in r²SCAN+rVV10 is typically 20 to 30% too narrow, by our tests."], "structure": {"cell": {"a": 9.123, "b": 12.885, "c": 4.554}, "sites": [["Rb", "4g", 0.2622, 0, 0], ["Rb", "4j", 0, 0.257, 0.5], ["H", "2c", 0.5, 0, 0.5], ["Cl", "2d", 0, 0, 0.5], ["Cl", "4e", 0.25, 0.25, 0]], "relaxed_in": "r²SCAN+rVV10", "starting_structure": "a calculated one from the Alexandria database"}, "values": {"mean_charges_e": {"Rb": 0.83, "H": -0.78, "Cl": -0.85}, "mean_basin_volumes_Å3": {"Rb": 30.0, "H": 25.7, "Cl": 39.3}}, "ground_state": {"method": "r²SCAN+rVV10", "program": "our DFT code", "energy_above_hull_meV_per_atom": 15, "magnetic_order": "none"}, "run_times": {"this_property": ["Our DFT code, r²SCAN+rVV10 single point with Bader charges (8 atoms, 128 k-points): 16 s on 4 vCPUs (Intel Xeon)."]}}